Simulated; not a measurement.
{"material": "amorphous Ta₀.₈Y₀.₂O₁.₄N₀.₆ on GaN", "family": "amorphous insulators on GaN and silicon carbide", "design": {"channel": "GaN", "host": "Ta", "guest": "Y", "share": 0.2, "nitrogen": 0.3}, "what": "one periodic stack of amorphous Ta₀.₈Y₀.₂O₁.₄N₀.₆ and GaN(0001), with two interfaces", "formula": "Ga120Ta28Y7H18N143O55", "method": "Quenched from the melt with the learned potential PET-MAD, and partly relaxed in r²SCAN with the channel's inner planes held. The barriers use this stack's line-up, HSE06 edges for the channel, and dielectric-dependent PBE0 edges for the vibrating glass. The channel is two mirrored halves, whose backs are capped with hydrogen and face each other across a gap.", "check_against_measurements": {"summary": "Barriers for holes were compared with 18 photoemission values from three groups, mostly of simple oxides on GaN. A change of insulator within one group's values was 0.63 eV off, against 1.03 eV for predicting no change, but among the metal oxides alone it was hardly better than predicting no change. Barriers for electrons failed the same check (1.6 eV off, no better than no change), and oxynitrides, the interface's own dipole and the other properties are unchecked.", "properties": {"barrier for holes": {"bar": "missed, with an error in a change of 0.63 eV, where 0.5 was allowed and predicting no change gives 1.03", "least_change_taken_as_resolved": "0.65 eV"}}, "failed": {"barrier for electrons": "an error in a change of 1.63 eV, against a bar of 0.50 and 1.60 for predicting no change"}}, "known_limit": "Against 12 measured cases on GaN and SiC, ten of this method's conduction edges were within about 0.8 eV, as often high as low. MgO's was about 3 eV too low, and that of an oxide of Al and Ti 1.5 eV too high. So a change in the barrier for electrons between insulators was no better than predicting none.", "caveats": ["By our own rule, a cell is partly crystallised if its cations' strongest Bragg peak is over half a perfect crystal's. Glassy ones have 0.15 to 0.4 of it, and some lie between.", "The hybrid's gaps of these glasses can miss those of real films by about 2 eV either way. Silica's is 9.9 eV against a measured 8.9 (Afanas'ev and Stesmans, 2000), and MgO's barriers on GaN are 2.3 eV for holes and 0.1 for electrons, against a measured 1.2 and 2.8 (Supardan and colleagues, 2019)."], "against_photoemission": "This very pair wasn't compared. In the check's Ta₂O₅ on GaN, the insulator's conduction edge over the channel's valence edge is 0.78 eV above one group's measured value, and the barrier for holes is 0.44 eV above one group's measured value. Nitrogen moves the valence edge, and this design may miss by another amount.", "quench_ps": 13.8, "partly_crystallised": false, "strongest_bragg_peak_of_the_cations": 0.313, "barriers_ev": {"electrons": 0.799, "holes": 0.03}, "r2scan_gap_at_one_k_point_ev": 2.214, "largest_force_left_ev_angstrom": 0.051, "structure_from_learned_potential": {"lattice_angstrom": [[9.567, 5.524, 0.0], [-9.567, 5.524, 0.0], [0.0, 0.0, 45.732]], "sites_fractional": [["Ga", 0.0012, 0.5034, 0.6128], ["Ga", 0.166, 0.8391, 0.6154], ["Ga", 0.0027, 0.0094, 0.6148], ["Ga", 0.1712, 0.3406, 0.6107], ["Ga", 0.3351, 0.6698, 0.6147], ["Ga", 0.3429, 0.1681, 0.6168], ["Ga", 0.5039, 0.5039, 0.6143], ["Ga", 0.6676, 0.8374, 0.6142], ["Ga", 0.5017, 0.0008, 0.6117], ["Ga", 0.6709, 0.3404, 0.6128], ["Ga", 0.8406, 0.6761, 0.6115], ["Ga", 0.8373, 0.1699, 0.6118], ["N", 0.1684, 0.6725, 0.601], ["N", 0.3338, 0.0011, 0.6], ["N", 0.1751, 0.1714, 0.6013], ["N", 0.3387, 0.5058, 0.5993], ["N", 0.5011, 0.8344, 0.5987], ["N", 0.5016, 0.3357, 0.6001], ["N", 0.6692, 0.6714, 0.6], ["N", 0.835, 0.0023, 0.5995], ["N", 0.6693, 0.1709, 0.5997], ["N", 0.8363, 0.5067, 0.5985], ["N", 0.0048, 0.8444, 0.5991], ["N", 0.003, 0.3373, 0.5981], ["Ga", 0.1674, 0.6681, 0.5575], ["Ga", 0.3326, 0.0001, 0.5572], ["Ga", 0.1683, 0.1664, 0.5575], ["Ga", 0.3348, 0.5016, 0.5567], ["Ga", 0.5001, 0.833, 0.5566], ["Ga", 0.4994, 0.3331, 0.5572], ["Ga", 0.6666, 0.6673, 0.557], ["Ga", 0.8335, 0.9995, 0.5568], ["Ga", 0.6669, 0.1672, 0.5566], ["Ga", 0.8337, 0.5008, 0.5563], ["Ga", 0.0013, 0.8352, 0.5567], ["Ga", 0.0002, 0.334, 0.5559], ["N", 0.0, 0.5, 0.5427], ["N", 0.1667, 0.8333, 0.5427], ["N", 0.0, 0.0, 0.5427], ["N", 0.1667, 0.3333, 0.5427], ["N", 0.3333, 0.6667, 0.5427], ["N", 0.3333, 0.1667, 0.5427], ["N", 0.5, 0.5, 0.5427], ["N", 0.6667, 0.8333, 0.5427], ["N", 0.5, 0.0, 0.5427], ["N", 0.6667, 0.3333, 0.5427], ["N", 0.8333, 0.6667, 0.5427], ["N", 0.8333, 0.1667, 0.5427], ["Ga", 0.0, 0.5, 0.4999], ["Ga", 0.1667, 0.8333, 0.4999], ["Ga", 0.0, 0.0, 0.4999], ["Ga", 0.1667, 0.3333, 0.4999], ["Ga", 0.3333, 0.6667, 0.4999], ["Ga", 0.3333, 0.1667, 0.4999], ["Ga", 0.5, 0.5, 0.4999], ["Ga", 0.6667, 0.8333, 0.4999], ["Ga", 0.5, 0.0, 0.4999], ["Ga", 0.6667, 0.3333, 0.4999], ["Ga", 0.8333, 0.6667, 0.4999], ["Ga", 0.8333, 0.1667, 0.4999], ["N", 0.1667, 0.6667, 0.4859], ["N", 0.3333, 1.0, 0.4859], ["N", 0.1667, 0.1667, 0.4859], ["N", 0.3333, 0.5, 0.4859], ["N", 0.5, 0.8333, 0.4859], ["N", 0.5, 0.3333, 0.4859], ["N", 0.6667, 0.6667, 0.4859], ["N", 0.8333, 1.0, 0.4859], ["N", 0.6667, 0.1667, 0.4859], ["N", 0.8333, 0.5, 0.4859], ["N", 0.0, 0.8333, 0.4859], ["N", 1.0, 0.3333, 0.4859], ["Ga", 0.1667, 0.6667, 0.4431], ["Ga", 0.3333, 1.0, 0.4431], ["Ga", 0.1667, 0.1667, 0.4431], ["Ga", 0.3333, 0.5, 0.4431], ["Ga", 0.5, 0.8333, 0.4431], ["Ga", 0.5, 0.3333, 0.4431], ["Ga", 0.6667, 0.6667, 0.4431], ["Ga", 0.8333, 1.0, 0.4431], ["Ga", 0.6667, 0.1667, 0.4431], ["Ga", 0.8333, 0.5, 0.4431], ["Ga", 0.0, 0.8333, 0.4431], ["Ga", 1.0, 0.3333, 0.4431], ["N", 0.0, 0.5, 0.4291], ["N", 0.1667, 0.8333, 0.4291], ["N", 0.0, 0.0, 0.4291], ["N", 0.1667, 0.3333, 0.4291], ["N", 0.3333, 0.6667, 0.4291], ["N", 0.3333, 0.1667, 0.4291], ["N", 0.5, 0.5, 0.4291], ["N", 0.6667, 0.8333, 0.4291], ["N", 0.5, 0.0, 0.4291], ["N", 0.6667, 0.3333, 0.4291], ["N", 0.8333, 0.6667, 0.4291], ["N", 0.8333, 0.1667, 0.4291], ["Ga", 0.0, 0.5, 0.3864], ["Ga", 0.1667, 0.8333, 0.3864], ["Ga", 0.0, 0.0, 0.3864], ["Ga", 0.1667, 0.3333, 0.3864], ["Ga", 0.3333, 0.6667, 0.3864], ["Ga", 0.3333, 0.1667, 0.3864], ["Ga", 0.5, 0.5, 0.3864], ["Ga", 0.6667, 0.8333, 0.3864], ["Ga", 0.5, 0.0, 0.3864], ["Ga", 0.6667, 0.3333, 0.3864], ["Ga", 0.8333, 0.6667, 0.3864], ["Ga", 0.8333, 0.1667, 0.3864], ["N", 0.1667, 0.6667, 0.3724], ["N", 0.3333, 1.0, 0.3724], ["N", 0.1667, 0.1667, 0.3724], ["N", 0.3333, 0.5, 0.3724], ["N", 0.5, 0.8333, 0.3724], ["N", 0.5, 0.3333, 0.3724], ["N", 0.6667, 0.6667, 0.3724], ["N", 0.8333, 1.0, 0.3724], ["N", 0.6667, 0.1667, 0.3724], ["N", 0.8333, 0.5, 0.3724], ["N", 0.0, 0.8333, 0.3724], ["N", 1.0, 0.3333, 0.3724], ["H", 0.3333, 1.0, 0.3501], ["H", 0.1667, 0.1667, 0.3501], ["H", 0.3333, 0.5, 0.3501], ["H", 0.5, 0.8333, 0.3501], ["H", 0.6667, 0.6667, 0.3501], ["H", 0.6667, 0.1667, 0.3501], ["H", 0.8333, 0.5, 0.3501], ["H", 0.0, 0.8333, 0.3501], ["H", 1.0, 0.3333, 0.3501], ["Ga", 0.9959, 0.4951, 0.9987], ["Ga", 0.1613, 0.8283, 0.0008], ["Ga", 0.9976, 0.9963, 0.9992], ["Ga", 0.1624, 0.3318, 0.0018], ["Ga", 0.3319, 0.6597, 0.9988], ["Ga", 0.329, 0.1655, 0.0009], ["Ga", 0.4986, 0.4957, 0.0021], ["Ga", 0.6624, 0.8292, 0.0008], ["Ga", 0.4973, 0.9984, 0.002], ["Ga", 0.663, 0.3309, 0.9987], ["Ga", 0.8328, 0.6682, 0.0035], ["Ga", 0.8279, 0.1675, 0.9988], ["N", 0.1657, 0.6614, 0.0126], ["N", 0.3285, 0.9969, 0.0137], ["N", 0.1606, 0.1634, 0.0148], ["N", 0.3311, 0.4958, 0.0146], ["N", 0.4954, 0.8291, 0.0136], ["N", 0.4979, 0.3286, 0.0146], ["N", 0.6645, 0.6667, 0.0156], ["N", 0.8296, 0.9992, 0.0122], ["N", 0.6645, 0.1673, 0.0145], ["N", 0.8309, 0.4976, 0.0137], ["N", 0.9986, 0.8342, 0.0155], ["N", 0.9944, 0.3296, 0.0142], ["Ga", 0.1666, 0.6654, 0.0561], ["Ga", 0.3325, 0.9998, 0.0568], ["Ga", 0.1657, 0.1661, 0.057], ["Ga", 0.333, 0.4996, 0.0571], ["Ga", 0.4992, 0.8323, 0.0568], ["Ga", 0.5003, 0.3325, 0.057], ["Ga", 0.6665, 0.667, 0.0577], ["Ga", 0.8334, 0.0005, 0.0561], ["Ga", 0.6673, 0.1677, 0.0569], ["Ga", 0.8331, 0.4988, 0.0566], ["Ga", 0.0003, 0.8343, 0.0575], ["Ga", 0.9989, 0.3327, 0.0567], ["N", 0.0, 0.5, 0.0708], ["N", 0.1667, 0.8333, 0.0708], ["N", 0.0, 0.0, 0.0708], ["N", 0.1667, 0.3333, 0.0708], ["N", 0.3333, 0.6667, 0.0708], ["N", 0.3333, 0.1667, 0.0708], ["N", 0.5, 0.5, 0.0708], ["N", 0.6667, 0.8333, 0.0708], ["N", 0.5, 0.0, 0.0708], ["N", 0.6667, 0.3333, 0.0708], ["N", 0.8333, 0.6667, 0.0708], ["N", 0.8333, 0.1667, 0.0708], ["Ga", 0.0, 0.5, 0.1136], ["Ga", 0.1667, 0.8333, 0.1136], ["Ga", 0.0, 0.0, 0.1136], ["Ga", 0.1667, 0.3333, 0.1136], ["Ga", 0.3333, 0.6667, 0.1136], ["Ga", 0.3333, 0.1667, 0.1136], ["Ga", 0.5, 0.5, 0.1136], ["Ga", 0.6667, 0.8333, 0.1136], ["Ga", 0.5, 0.0, 0.1136], ["Ga", 0.6667, 0.3333, 0.1136], ["Ga", 0.8333, 0.6667, 0.1136], ["Ga", 0.8333, 0.1667, 0.1136], ["N", 0.1667, 0.6667, 0.1276], ["N", 0.3333, 1.0, 0.1276], ["N", 0.1667, 0.1667, 0.1276], ["N", 0.3333, 0.5, 0.1276], ["N", 0.5, 0.8333, 0.1276], ["N", 0.5, 0.3333, 0.1276], ["N", 0.6667, 0.6667, 0.1276], ["N", 0.8333, 1.0, 0.1276], ["N", 0.6667, 0.1667, 0.1276], ["N", 0.8333, 0.5, 0.1276], ["N", 0.0, 0.8333, 0.1276], ["N", 1.0, 0.3333, 0.1276], ["Ga", 0.1667, 0.6667, 0.1704], ["Ga", 0.3333, 1.0, 0.1704], ["Ga", 0.1667, 0.1667, 0.1704], ["Ga", 0.3333, 0.5, 0.1704], ["Ga", 0.5, 0.8333, 0.1704], ["Ga", 0.5, 0.3333, 0.1704], ["Ga", 0.6667, 0.6667, 0.1704], ["Ga", 0.8333, 1.0, 0.1704], ["Ga", 0.6667, 0.1667, 0.1704], ["Ga", 0.8333, 0.5, 0.1704], ["Ga", 0.0, 0.8333, 0.1704], ["Ga", 1.0, 0.3333, 0.1704], ["N", 0.0, 0.5, 0.1844], ["N", 0.1667, 0.8333, 0.1844], ["N", 0.0, 0.0, 0.1844], ["N", 0.1667, 0.3333, 0.1844], ["N", 0.3333, 0.6667, 0.1844], ["N", 0.3333, 0.1667, 0.1844], ["N", 0.5, 0.5, 0.1844], ["N", 0.6667, 0.8333, 0.1844], ["N", 0.5, 0.0, 0.1844], ["N", 0.6667, 0.3333, 0.1844], ["N", 0.8333, 0.6667, 0.1844], ["N", 0.8333, 0.1667, 0.1844], ["Ga", 0.0, 0.5, 0.2272], ["Ga", 0.1667, 0.8333, 0.2272], ["Ga", 0.0, 0.0, 0.2272], ["Ga", 0.1667, 0.3333, 0.2272], ["Ga", 0.3333, 0.6667, 0.2272], ["Ga", 0.3333, 0.1667, 0.2272], ["Ga", 0.5, 0.5, 0.2272], ["Ga", 0.6667, 0.8333, 0.2272], ["Ga", 0.5, 0.0, 0.2272], ["Ga", 0.6667, 0.3333, 0.2272], ["Ga", 0.8333, 0.6667, 0.2272], ["Ga", 0.8333, 0.1667, 0.2272], ["N", 0.1667, 0.6667, 0.2412], ["N", 0.3333, 1.0, 0.2412], ["N", 0.1667, 0.1667, 0.2412], ["N", 0.3333, 0.5, 0.2412], ["N", 0.5, 0.8333, 0.2412], ["N", 0.5, 0.3333, 0.2412], ["N", 0.6667, 0.6667, 0.2412], ["N", 0.8333, 1.0, 0.2412], ["N", 0.6667, 0.1667, 0.2412], ["N", 0.8333, 0.5, 0.2412], ["N", 0.0, 0.8333, 0.2412], ["N", 1.0, 0.3333, 0.2412], ["H", 0.3333, 1.0, 0.2635], ["H", 0.1667, 0.1667, 0.2635], ["H", 0.3333, 0.5, 0.2635], ["H", 0.5, 0.8333, 0.2635], ["H", 0.6667, 0.6667, 0.2635], ["H", 0.6667, 0.1667, 0.2635], ["H", 0.8333, 0.5, 0.2635], ["H", 0.0, 0.8333, 0.2635], ["H", 1.0, 0.3333, 0.2635], ["Ta", 0.2302, 0.1383, 0.7915], ["O", 0.8588, 0.7027, 0.6519], ["O", 0.1389, 0.8614, 0.6553], ["O", 0.8643, 0.1892, 0.6522], ["O", 0.4495, 0.2885, 0.8742], ["Ta", 0.0236, 0.4882, 0.7276], ["Ta", 0.6234, 0.1572, 0.936], ["O", 0.1432, 0.3217, 0.9608], ["O", 0.6821, 0.8981, 0.7412], ["O", 0.4639, 0.1141, 0.9118], ["N", 0.6593, 0.3327, 0.9556], ["O", 0.6688, 0.0523, 0.907], ["Ta", 0.4137, 0.9748, 0.819], ["O", 0.2301, 0.2048, 0.9035], ["O", 0.4159, 0.1432, 0.8027], ["O", 0.821, 0.1426, 0.7843], ["Y", 0.3051, 0.8181, 0.7529], ["N", 0.5937, 0.475, 0.8184], ["O", 0.6501, 0.815, 0.9584], ["O", 0.6706, 0.7174, 0.8537], ["O", 0.1216, 0.1665, 0.7612], ["O", 0.5026, 0.7097, 0.7062], ["O", 0.6917, 0.3582, 0.653], ["O", 0.3635, 0.6363, 0.9591], ["N", 0.3788, 0.3162, 0.7642], ["Ta", 0.4674, 0.0959, 0.6852], ["O", 0.857, 0.4723, 0.7053], ["O", 0.6922, 0.8392, 0.8046], ["O", 0.516, 0.0198, 0.9623], ["N", 0.3511, 0.6721, 0.656], ["O", 0.9734, 0.4767, 0.652], ["Ta", 0.9707, 0.3477, 0.9273], ["Ta", 0.4839, 0.2906, 0.8345], ["Ta", 0.0477, 0.2178, 0.6776], ["O", 0.8878, 0.2239, 0.8435], ["Ta", 0.3168, 0.1024, 0.8898], ["O", 0.3018, 0.26, 0.8255], ["Ta", 0.6939, 0.5174, 0.941], ["N", 0.9255, 0.6979, 0.8052], ["N", 0.9414, 0.4574, 0.815], ["Ta", 0.1518, 0.1743, 0.9413], ["N", 0.2028, 0.2717, 0.7044], ["Ta", 0.662, 0.7083, 0.73], ["N", 0.585, 0.1695, 0.8451], ["N", 0.0693, 0.984, 0.8082], ["Ta", 0.5689, 0.6355, 0.8079], ["N", 0.9084, 0.6304, 0.9112], ["O", 0.4882, 0.7255, 0.9003], ["Ta", 0.2278, 0.1378, 0.7275], ["Ta", 0.5404, 0.3542, 0.7451], ["Ta", 0.0722, 0.842, 0.8306], ["N", 0.0014, 0.9921, 0.9565], ["Ta", 0.0063, 0.8226, 0.9335], ["O", 0.7002, 0.4121, 0.7722], ["Ta", 0.7824, 0.6775, 0.8793], ["O", 0.0944, 0.6689, 0.8574], ["O", 0.5009, 0.6108, 0.7696], ["N", 0.5708, 0.5066, 0.7196], ["O", 0.2099, 0.5402, 0.7198], ["N", 0.5398, 0.5179, 0.962], ["Ta", 0.9974, 0.8733, 0.6755], ["O", 0.1617, 0.9465, 0.9112], ["Ta", 0.8398, 0.3279, 0.6749], ["O", 0.9794, 0.4588, 0.9593], ["Ta", 0.9616, 0.3073, 0.8051], ["O", 0.4083, 0.9146, 0.7046], ["Ta", 0.5153, 0.6526, 0.9381], ["O", 0.7783, 0.7283, 0.7608], ["O", 0.2729, 0.6415, 0.7767], ["O", 0.6526, 0.8546, 0.6543], ["O", 0.5136, 0.5016, 0.6547], ["N", 0.088, 0.9562, 0.7129], ["Y", 0.3568, 0.4974, 0.6839], ["O", 0.4952, 0.9846, 0.6524], ["N", 0.8151, 0.3166, 0.9003], ["O", 0.8032, 0.7588, 0.7017], ["O", 0.3015, 0.1809, 0.9616], ["O", 0.1172, 0.8054, 0.962], ["N", 0.5057, 0.9501, 0.7853], ["O", 0.6789, 0.9664, 0.858], ["O", 0.0875, 0.4867, 0.9015], ["Y", 0.2584, 0.4476, 0.7619], ["N", 0.9999, 0.0307, 0.6579], ["Y", 0.8095, 0.9892, 0.9289], ["O", 0.1704, 0.3566, 0.6519], ["Ta", 0.9485, 0.5341, 0.8814], ["O", 0.8327, 0.6772, 0.9626], ["N", 0.4313, 0.1879, 0.7191], ["Ta", 0.7244, 0.1577, 0.8669], ["O", 0.8035, 0.1674, 0.9573], ["O", 0.2721, 0.0031, 0.8544], ["N", 0.9662, 0.3066, 0.7024], ["O", 0.0701, 0.6775, 0.7421], ["N", 0.624, 0.5779, 0.9091], ["Ta", 0.4918, 0.8243, 0.6747], ["Ta", 0.5308, 0.7788, 0.8611], ["O", 0.3836, 0.1541, 0.6562], ["Y", 0.216, 0.626, 0.8218], ["N", 0.232, 0.839, 0.8064], ["Ta", 0.679, 0.9605, 0.7783], ["O", 0.4058, 0.8425, 0.849], ["O", 0.9583, 0.8247, 0.8631], ["N", 0.7971, 0.5282, 0.8571], ["O", 0.9927, 0.1887, 0.9171], ["N", 0.426, 0.6265, 0.8317], ["O", 0.8523, 0.8358, 0.9109], ["Ta", 0.7997, 0.5101, 0.8098], ["O", 0.2357, 0.0064, 0.7613], ["Y", 0.0026, 0.825, 0.7604], ["Y", 0.7034, 0.5333, 0.6779], ["O", 0.0083, 0.3905, 0.7615], ["O", 0.6569, 0.1826, 0.6928], ["O", 0.1543, 0.3884, 0.8075]]}, "structure_after_r2scan": {"lattice_angstrom": [[9.567, 5.524, 0.0], [-9.567, 5.524, 0.0], [0.0, 0.0, 45.732]], "sites_fractional": [["Ga", 0.0018, 0.5028, 0.6125], ["Ga", 0.1663, 0.8385, 0.6153], ["Ga", 0.0024, 0.0075, 0.6146], ["Ga", 0.1709, 0.3387, 0.6109], ["Ga", 0.3354, 0.669, 0.6148], ["Ga", 0.3439, 0.1675, 0.6167], ["Ga", 0.5044, 0.5031, 0.6144], ["Ga", 0.6679, 0.8372, 0.614], ["Ga", 0.5016, 0.9998, 0.6121], ["Ga", 0.6721, 0.3401, 0.6126], ["Ga", 0.8404, 0.675, 0.6117], ["Ga", 0.838, 0.1696, 0.612], ["N", 0.1691, 0.6723, 0.6008], ["N", 0.3343, 0.0005, 0.6], ["N", 0.1754, 0.1703, 0.6012], ["N", 0.3387, 0.5045, 0.5994], ["N", 0.5012, 0.834, 0.5987], ["N", 0.5025, 0.3353, 0.6], ["N", 0.6695, 0.671, 0.5999], ["N", 0.8355, 0.0023, 0.5994], ["N", 0.6696, 0.1699, 0.5998], ["N", 0.8373, 0.5067, 0.5983], ["N", 0.0048, 0.8432, 0.599], ["N", 0.0037, 0.3366, 0.598], ["Ga", 0.1675, 0.6682, 0.5576], ["Ga", 0.3328, 0.0, 0.5573], ["Ga", 0.1684, 0.1664, 0.5576], ["Ga", 0.3348, 0.5015, 0.5569], ["Ga", 0.5, 0.833, 0.5567], ["Ga", 0.4996, 0.3332, 0.5573], ["Ga", 0.6667, 0.6673, 0.5571], ["Ga", 0.8335, 0.9996, 0.5568], ["Ga", 0.6669, 0.167, 0.5568], ["Ga", 0.8338, 0.5009, 0.5563], ["Ga", 0.0011, 0.835, 0.5568], ["Ga", 0.0003, 0.3339, 0.556], ["N", 0.0, 0.5, 0.5427], ["N", 0.1667, 0.8333, 0.5427], ["N", 0.0, 0.0, 0.5427], ["N", 0.1667, 0.3333, 0.5427], ["N", 0.3333, 0.6667, 0.5427], ["N", 0.3333, 0.1667, 0.5427], ["N", 0.5, 0.5, 0.5427], ["N", 0.6667, 0.8333, 0.5427], ["N", 0.5, 0.0, 0.5427], ["N", 0.6667, 0.3333, 0.5427], ["N", 0.8333, 0.6667, 0.5427], ["N", 0.8333, 0.1667, 0.5427], ["Ga", 0.0, 0.5, 0.4999], ["Ga", 0.1667, 0.8333, 0.4999], ["Ga", 0.0, 0.0, 0.4999], ["Ga", 0.1667, 0.3333, 0.4999], ["Ga", 0.3333, 0.6667, 0.4999], ["Ga", 0.3333, 0.1667, 0.4999], ["Ga", 0.5, 0.5, 0.4999], ["Ga", 0.6667, 0.8333, 0.4999], ["Ga", 0.5, 0.0, 0.4999], ["Ga", 0.6667, 0.3333, 0.4999], ["Ga", 0.8333, 0.6667, 0.4999], ["Ga", 0.8333, 0.1667, 0.4999], ["N", 0.1667, 0.6667, 0.4859], ["N", 0.3333, 1.0, 0.4859], ["N", 0.1667, 0.1667, 0.4859], ["N", 0.3333, 0.5, 0.4859], ["N", 0.5, 0.8333, 0.4859], ["N", 0.5, 0.3333, 0.4859], ["N", 0.6667, 0.6667, 0.4859], ["N", 0.8333, 1.0, 0.4859], ["N", 0.6667, 0.1667, 0.4859], ["N", 0.8333, 0.5, 0.4859], ["N", 0.0, 0.8333, 0.4859], ["N", 1.0, 0.3333, 0.4859], ["Ga", 0.1667, 0.6667, 0.4431], ["Ga", 0.3333, 1.0, 0.4431], ["Ga", 0.1667, 0.1667, 0.4431], ["Ga", 0.3333, 0.5, 0.4431], ["Ga", 0.5, 0.8333, 0.4431], ["Ga", 0.5, 0.3333, 0.4431], ["Ga", 0.6667, 0.6667, 0.4431], ["Ga", 0.8333, 1.0, 0.4431], ["Ga", 0.6667, 0.1667, 0.4431], ["Ga", 0.8333, 0.5, 0.4431], ["Ga", 0.0, 0.8333, 0.4431], ["Ga", 1.0, 0.3333, 0.4431], ["N", 0.0, 0.5, 0.4291], ["N", 0.1667, 0.8333, 0.4291], ["N", 0.0, 0.0, 0.4291], ["N", 0.1667, 0.3333, 0.4291], ["N", 0.3333, 0.6667, 0.4291], ["N", 0.3333, 0.1667, 0.4291], ["N", 0.5, 0.5, 0.4291], ["N", 0.6667, 0.8333, 0.4291], ["N", 0.5, 0.0, 0.4291], ["N", 0.6667, 0.3333, 0.4291], ["N", 0.8333, 0.6667, 0.4291], ["N", 0.8333, 0.1667, 0.4291], ["Ga", 0.0, 0.5, 0.3864], ["Ga", 0.1667, 0.8333, 0.3864], ["Ga", 0.0, 0.0, 0.3864], ["Ga", 0.1667, 0.3333, 0.3864], ["Ga", 0.3333, 0.6667, 0.3864], ["Ga", 0.3333, 0.1667, 0.3864], ["Ga", 0.5, 0.5, 0.3864], ["Ga", 0.6667, 0.8333, 0.3864], ["Ga", 0.5, 0.0, 0.3864], ["Ga", 0.6667, 0.3333, 0.3864], ["Ga", 0.8333, 0.6667, 0.3864], ["Ga", 0.8333, 0.1667, 0.3864], ["N", 0.1667, 0.6667, 0.3724], ["N", 0.3333, 1.0, 0.3724], ["N", 0.1667, 0.1667, 0.3724], ["N", 0.3333, 0.5, 0.3724], ["N", 0.5, 0.8333, 0.3724], ["N", 0.5, 0.3333, 0.3724], ["N", 0.6667, 0.6667, 0.3724], ["N", 0.8333, 1.0, 0.3724], ["N", 0.6667, 0.1667, 0.3724], ["N", 0.8333, 0.5, 0.3724], ["N", 0.0, 0.8333, 0.3724], ["N", 1.0, 0.3333, 0.3724], ["H", 0.3333, 1.0, 0.3501], ["H", 0.1667, 0.1667, 0.3501], ["H", 0.3333, 0.5, 0.3501], ["H", 0.5, 0.8333, 0.3501], ["H", 0.6667, 0.6667, 0.3501], ["H", 0.6667, 0.1667, 0.3501], ["H", 0.8333, 0.5, 0.3501], ["H", 0.0, 0.8333, 0.3501], ["H", 1.0, 0.3333, 0.3501], ["Ga", 0.9961, 0.4939, 0.9988], ["Ga", 0.1623, 0.8279, 0.0001], ["Ga", 0.9968, 0.9949, 0.999], ["Ga", 0.161, 0.3288, 0.0005], ["Ga", 0.3318, 0.6582, 0.9984], ["Ga", 0.3284, 0.1651, 0.0007], ["Ga", 0.4994, 0.4945, 0.0016], ["Ga", 0.6623, 0.8278, 0.0006], ["Ga", 0.4976, 0.9974, 0.0018], ["Ga", 0.663, 0.3295, 0.9982], ["Ga", 0.8336, 0.6679, 0.0031], ["Ga", 0.8283, 0.166, 0.9986], ["N", 0.1662, 0.6609, 0.0125], ["N", 0.3291, 0.9966, 0.0134], ["N", 0.1602, 0.1625, 0.0147], ["N", 0.3303, 0.4934, 0.014], ["N", 0.4954, 0.8276, 0.0135], ["N", 0.4981, 0.3275, 0.0145], ["N", 0.6652, 0.666, 0.0155], ["N", 0.8288, 0.9978, 0.0124], ["N", 0.6651, 0.1662, 0.0143], ["N", 0.831, 0.497, 0.0135], ["N", 0.9998, 0.8332, 0.0153], ["N", 0.9948, 0.3282, 0.0142], ["Ga", 0.1667, 0.6655, 0.056], ["Ga", 0.3324, 0.9998, 0.0566], ["Ga", 0.1655, 0.1662, 0.0568], ["Ga", 0.3326, 0.499, 0.0567], ["Ga", 0.4992, 0.8321, 0.0566], ["Ga", 0.5003, 0.3323, 0.0568], ["Ga", 0.6665, 0.6669, 0.0576], ["Ga", 0.8332, 0.0004, 0.056], ["Ga", 0.6674, 0.1677, 0.0567], ["Ga", 0.8329, 0.4987, 0.0564], ["Ga", 0.0004, 0.8342, 0.0573], ["Ga", 0.9991, 0.3324, 0.0566], ["N", 0.0, 0.5, 0.0708], ["N", 0.1667, 0.8333, 0.0708], ["N", 0.0, 0.0, 0.0708], ["N", 0.1667, 0.3333, 0.0708], ["N", 0.3333, 0.6667, 0.0708], ["N", 0.3333, 0.1667, 0.0708], ["N", 0.5, 0.5, 0.0708], ["N", 0.6667, 0.8333, 0.0708], ["N", 0.5, 0.0, 0.0708], ["N", 0.6667, 0.3333, 0.0708], ["N", 0.8333, 0.6667, 0.0708], ["N", 0.8333, 0.1667, 0.0708], ["Ga", 0.0, 0.5, 0.1136], ["Ga", 0.1667, 0.8333, 0.1136], ["Ga", 0.0, 0.0, 0.1136], ["Ga", 0.1667, 0.3333, 0.1136], ["Ga", 0.3333, 0.6667, 0.1136], ["Ga", 0.3333, 0.1667, 0.1136], ["Ga", 0.5, 0.5, 0.1136], ["Ga", 0.6667, 0.8333, 0.1136], ["Ga", 0.5, 0.0, 0.1136], ["Ga", 0.6667, 0.3333, 0.1136], ["Ga", 0.8333, 0.6667, 0.1136], ["Ga", 0.8333, 0.1667, 0.1136], ["N", 0.1667, 0.6667, 0.1276], ["N", 0.3333, 1.0, 0.1276], ["N", 0.1667, 0.1667, 0.1276], ["N", 0.3333, 0.5, 0.1276], ["N", 0.5, 0.8333, 0.1276], ["N", 0.5, 0.3333, 0.1276], ["N", 0.6667, 0.6667, 0.1276], ["N", 0.8333, 1.0, 0.1276], ["N", 0.6667, 0.1667, 0.1276], ["N", 0.8333, 0.5, 0.1276], ["N", 0.0, 0.8333, 0.1276], ["N", 1.0, 0.3333, 0.1276], ["Ga", 0.1667, 0.6667, 0.1704], ["Ga", 0.3333, 1.0, 0.1704], ["Ga", 0.1667, 0.1667, 0.1704], ["Ga", 0.3333, 0.5, 0.1704], ["Ga", 0.5, 0.8333, 0.1704], ["Ga", 0.5, 0.3333, 0.1704], ["Ga", 0.6667, 0.6667, 0.1704], ["Ga", 0.8333, 1.0, 0.1704], ["Ga", 0.6667, 0.1667, 0.1704], ["Ga", 0.8333, 0.5, 0.1704], ["Ga", 0.0, 0.8333, 0.1704], ["Ga", 1.0, 0.3333, 0.1704], ["N", 0.0, 0.5, 0.1844], ["N", 0.1667, 0.8333, 0.1844], ["N", 0.0, 0.0, 0.1844], ["N", 0.1667, 0.3333, 0.1844], ["N", 0.3333, 0.6667, 0.1844], ["N", 0.3333, 0.1667, 0.1844], ["N", 0.5, 0.5, 0.1844], ["N", 0.6667, 0.8333, 0.1844], ["N", 0.5, 0.0, 0.1844], ["N", 0.6667, 0.3333, 0.1844], ["N", 0.8333, 0.6667, 0.1844], ["N", 0.8333, 0.1667, 0.1844], ["Ga", 0.0, 0.5, 0.2272], ["Ga", 0.1667, 0.8333, 0.2272], ["Ga", 0.0, 0.0, 0.2272], ["Ga", 0.1667, 0.3333, 0.2272], ["Ga", 0.3333, 0.6667, 0.2272], ["Ga", 0.3333, 0.1667, 0.2272], ["Ga", 0.5, 0.5, 0.2272], ["Ga", 0.6667, 0.8333, 0.2272], ["Ga", 0.5, 0.0, 0.2272], ["Ga", 0.6667, 0.3333, 0.2272], ["Ga", 0.8333, 0.6667, 0.2272], ["Ga", 0.8333, 0.1667, 0.2272], ["N", 0.1667, 0.6667, 0.2412], ["N", 0.3333, 1.0, 0.2412], ["N", 0.1667, 0.1667, 0.2412], ["N", 0.3333, 0.5, 0.2412], ["N", 0.5, 0.8333, 0.2412], ["N", 0.5, 0.3333, 0.2412], ["N", 0.6667, 0.6667, 0.2412], ["N", 0.8333, 1.0, 0.2412], ["N", 0.6667, 0.1667, 0.2412], ["N", 0.8333, 0.5, 0.2412], ["N", 0.0, 0.8333, 0.2412], ["N", 1.0, 0.3333, 0.2412], ["H", 0.3333, 1.0, 0.2635], ["H", 0.1667, 0.1667, 0.2635], ["H", 0.3333, 0.5, 0.2635], ["H", 0.5, 0.8333, 0.2635], ["H", 0.6667, 0.6667, 0.2635], ["H", 0.6667, 0.1667, 0.2635], ["H", 0.8333, 0.5, 0.2635], ["H", 0.0, 0.8333, 0.2635], ["H", 1.0, 0.3333, 0.2635], ["Ta", 0.2394, 0.1363, 0.7917], ["O", 0.8575, 0.7004, 0.6519], ["O", 0.1379, 0.8602, 0.655], ["O", 0.8661, 0.1885, 0.6522], ["O", 0.4635, 0.2954, 0.8746], ["Ta", 0.0315, 0.4883, 0.7277], ["Ta", 0.6244, 0.1536, 0.9362], ["O", 0.1331, 0.3089, 0.9597], ["O", 0.6745, 0.8944, 0.7413], ["O", 0.4638, 0.1147, 0.9128], ["N", 0.6621, 0.3299, 0.9556], ["O", 0.6683, 0.051, 0.9066], ["Ta", 0.4219, 0.976, 0.8204], ["O", 0.2479, 0.2294, 0.9035], ["O", 0.425, 0.1432, 0.8028], ["O", 0.8291, 0.1423, 0.7839], ["Y", 0.3149, 0.8242, 0.7535], ["N", 0.6031, 0.4746, 0.8184], ["O", 0.6487, 0.8093, 0.9583], ["O", 0.6819, 0.7176, 0.8533], ["O", 0.1229, 0.1556, 0.7614], ["O", 0.5068, 0.7052, 0.7055], ["O", 0.6985, 0.3612, 0.6525], ["O", 0.3624, 0.633, 0.9589], ["N", 0.379, 0.313, 0.7642], ["Ta", 0.469, 0.0944, 0.6854], ["O", 0.8652, 0.4723, 0.7052], ["O", 0.7003, 0.842, 0.805], ["O", 0.5187, 0.0143, 0.9621], ["N", 0.3511, 0.6709, 0.6559], ["O", 0.9783, 0.4762, 0.6516], ["Ta", 0.9791, 0.3406, 0.9289], ["Ta", 0.4933, 0.2915, 0.8346], ["Ta", 0.0499, 0.2124, 0.6782], ["O", 0.897, 0.2316, 0.8437], ["Ta", 0.3248, 0.1166, 0.8902], ["O", 0.3105, 0.2583, 0.8258], ["Ta", 0.6965, 0.5157, 0.9411], ["N", 0.9309, 0.6992, 0.8051], ["N", 0.9535, 0.4612, 0.8129], ["Ta", 0.1491, 0.1626, 0.9392], ["N", 0.2082, 0.2684, 0.7039], ["Ta", 0.6623, 0.7053, 0.7309], ["N", 0.5942, 0.1706, 0.8453], ["N", 0.0754, 0.9847, 0.8087], ["Ta", 0.5815, 0.638, 0.8083], ["N", 0.9193, 0.6334, 0.9116], ["O", 0.5045, 0.7298, 0.9004], ["Ta", 0.2287, 0.1354, 0.7277], ["Ta", 0.5433, 0.3499, 0.746], ["Ta", 0.0791, 0.8438, 0.8304], ["N", 0.994, 0.9845, 0.957], ["Ta", 0.0068, 0.8244, 0.9339], ["O", 0.7067, 0.4116, 0.7725], ["Ta", 0.7915, 0.6737, 0.8788], ["O", 0.1017, 0.6568, 0.8587], ["O", 0.5113, 0.611, 0.7697], ["N", 0.5764, 0.5032, 0.7207], ["O", 0.2173, 0.5381, 0.7197], ["N", 0.5409, 0.5137, 0.9616], ["Ta", 0.9967, 0.8711, 0.6756], ["O", 0.1576, 0.9762, 0.9136], ["Ta", 0.8446, 0.3293, 0.6748], ["O", 0.9838, 0.456, 0.9597], ["Ta", 0.9699, 0.3073, 0.8046], ["O", 0.4118, 0.9131, 0.705], ["Ta", 0.5136, 0.6477, 0.9381], ["O", 0.7874, 0.7394, 0.7609], ["O", 0.2834, 0.6456, 0.7767], ["O", 0.6518, 0.8539, 0.6537], ["O", 0.5155, 0.5008, 0.6547], ["N", 0.088, 0.9546, 0.7128], ["Y", 0.3558, 0.4947, 0.6838], ["O", 0.4927, 0.9803, 0.6524], ["N", 0.8235, 0.3139, 0.9012], ["O", 0.802, 0.7565, 0.7017], ["O", 0.2985, 0.1809, 0.9617], ["O", 0.1241, 0.8088, 0.961], ["N", 0.5121, 0.9519, 0.7868], ["O", 0.6939, 0.9699, 0.8579], ["O", 0.0952, 0.4804, 0.9035], ["Y", 0.2668, 0.4521, 0.7623], ["N", 0.9983, 0.0262, 0.6573], ["Y", 0.8053, 0.9811, 0.9281], ["O", 0.171, 0.35, 0.6519], ["Ta", 0.9579, 0.5298, 0.8833], ["O", 0.8359, 0.678, 0.9623], ["N", 0.4334, 0.1866, 0.7191], ["Ta", 0.7346, 0.1596, 0.8674], ["O", 0.8061, 0.1636, 0.9571], ["O", 0.2785, 0.0084, 0.856], ["N", 0.9729, 0.3073, 0.7018], ["O", 0.0793, 0.6784, 0.742], ["N", 0.6322, 0.575, 0.9087], ["Ta", 0.4927, 0.8215, 0.6749], ["Ta", 0.5444, 0.7826, 0.861], ["O", 0.3886, 0.1556, 0.656], ["Y", 0.2249, 0.6244, 0.8223], ["N", 0.2389, 0.8397, 0.808], ["Ta", 0.6848, 0.9609, 0.7786], ["O", 0.4174, 0.845, 0.8502], ["O", 0.97, 0.8222, 0.8639], ["N", 0.8074, 0.523, 0.8578], ["O", 0.9916, 0.1761, 0.9159], ["N", 0.438, 0.6304, 0.8313], ["O", 0.8538, 0.8324, 0.9102], ["Ta", 0.8099, 0.5111, 0.8101], ["O", 0.2442, 0.0033, 0.7613], ["Y", 0.0095, 0.8246, 0.7599], ["Y", 0.7032, 0.5313, 0.6784], ["O", 0.0181, 0.3892, 0.7611], ["O", 0.6587, 0.1836, 0.6921], ["O", 0.1629, 0.3887, 0.8072]]}, "definitions": "The barrier for holes is the channel's valence edge less the insulator's, and that for electrons is the insulator's conduction edge less the channel's. By our own rule, the glass's valence edge passes over one filled level for every 20 anions, which in oxides usually puts it 0.2 to 0.7 eV under the highest, and with nitrogen can put it further. Its conduction edge passes over up to as many empty levels that are spread over fewer than ten atoms.", "run_times": ["r²SCAN and HSE06 on the channel's crystal (4 atoms): 11 s on 16 vCPUs (Intel Xeon).", "melt, quench and vibrations of the glass with PET-MAD, 6 runs (105 atoms): 1,091 to 4,644 s each on 4 vCPUs (AMD EPYC, Intel Xeon).", "r²SCAN relaxation of the glass in the DFT code, 6 runs (105 atoms): 288 to 710 s each on 16 vCPUs (Intel Xeon).", "levels of the glass in the DFT code, once with HSE06 and twice with dielectric-dependent PBE0, 6 runs (105 atoms): 411 to 767 s each on 16 vCPUs (Intel Xeon).", "melt and quench of the insulator on the channel with PET-MAD, 10 runs (281 atoms): 722 to 2,167 s each on 16 vCPUs (AMD EPYC, Intel Xeon).", "r²SCAN relaxation of the stack in the DFT code, 10 runs (371 atoms): 371 to 857 s each on 16 vCPUs (Intel Xeon)."]}